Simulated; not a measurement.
{"formula": "Li3Ni3IO8", "space_group": "R-3m", "property": "refractive index and optical absorption", "method": {"name": "r²SCAN+U by independent particles, moved to HSE06's gap, without excitons, local fields, phonons or spin–orbit coupling", "program": "dft", "known_error": "We have no test on magnets, and in our tests on 54 other crystals with direct gaps over 1.2 eV, it missed the refractive index measured below the gap by 3% on average."}, "notes": ["In a magnet one shift for all transitions is crude, and those within an ion's own shell, which colour many such crystals, are missing. If p, d or f levels of I form a band edge, spin–orbit coupling mixes them, which can brighten a weak or forbidden transition, though not one that parity forbids, and can shrink the spread between polarisations.", "The onsets share the error of HSE06's gap. In our tests on 44 magnetic insulators of 3d metals, HSE06 missed the measured gap, mostly an edge of absorption, by 0.7 eV on average, and was usually too wide.", "The remaining notes are on the crystal's structure and ground state.", "In our tests on oxides of divalent Mn or Ni, the gap in r²SCAN with a U was mostly too narrow, by up to 1.8 eV.", "r²SCAN+U can choose the wrong magnetic order, or give one to a crystal that really has none."], "caution": "The crystal's structure or ground state is in some doubt; see the notes after the results.", "structure": {"cell": {"a": 6.016, "c": 14.534}, "sites": [["Li", "9d", 0.5, 0, 0.5], ["Ni", "9e", 0.5, 0, 0], ["I", "3a", 0, 0, 0], ["O", "6c", 0, 0, 0.2612], ["O", "18h", 0.1481, 0.8519, 0.0746]], "relaxed_in": "r²SCAN+U (U = 2.4 eV on Ni)", "starting_structure": "a calculated one from the Alexandria database"}, "values": {"refractive_index_at_long_wavelengths": 1.89, "electronic_permittivity": 3.57, "refractive_index_at_589_nm": 1.93, "refractive_index_at_589_nm_by_polarisation": {"across c": 1.96, "along c": 1.86}, "birefringence_at_long_wavelengths": 0.086, "birefringence_at_589_nm": 0.096, "abbe_number": null, "onset_of_direct_absorption_at_1_per_μm_eV": 3.63, "onset_above_band_gap_eV": 0.91, "onset_of_direct_absorption_at_10_per_μm_eV": 5.23, "direct_absorption_at_589_nm_per_μm": 0, "efficiency_of_an_ideal_solar_cell_0.5_μm_thick_by_direct_absorption_percent": 1.6}, "ground_state": {"method": "r²SCAN+U", "program": "dft", "energy_above_hull_meV_per_atom": 55, "magnetic_order": "antiferromagnetic", "kind_of_order_is_decided_in_this_method": false}, "notes_on_the_results": {"notes": ["Every transition is moved up by 1.10 eV, which makes the least direct gap 2.72 eV, as in HSE06. That is also its band gap.", "The transition across r²SCAN+U's least direct gap is forbidden or nearly so: its Kane energy 2|p|²/m is under 0.01 eV. No transition at that point up to 3.0 eV higher has a mean Kane energy of 1 eV.", "Direct absorption that is under 1 per μm, but can still matter in a thick piece, begins at the least direct gap of 2.72 eV.", "Some polarisation reaches 1 per μm at 3.55 eV, and at 3.82 eV all of them do, a spread of 0.27 eV. By axis, it is first reached at 3.55 eV across c and 3.82 eV along c. In between, the strongest absorption falls back to 1.7 per μm, at 3.79 eV.", "Up to 10 eV, the mean ε₂, smoothed by 0.1 eV, has peaks of 2.2 at 5.9 eV, 2.9 at 7.8 eV and 3.6 at 8.8 eV.", "The mean index rises by 0.0297 from 656 to 486 nm, for an Abbe number of 31.2, which doesn't count, since the crystal absorbs at or near those wavelengths.", "Sunlight (AM1.5G) offers 3.8 mA/cm² above the band gap of 2.72 eV, of which a film 500 nm thick on a mirror, with no reflection at its front, absorbs 0.8. With only the radiative loss of a perfect absorber with that gap, a film's efficiency would be 1.6%.", "The remaining notes are on the crystal's structure and ground state.", "The magnetic order is undecided, since the lowest states are too close to rank with confidence.", "The gap depends on the order: in r²SCAN+U and on the same k-points, another state, with a net moment of 6.0 μB per formula unit, has a gap that is 0.12 eV narrower."]}, "run_times": {"this_property": ["HSE06 single point with band energies (30 atoms, 36 k-points, bands at 2 k-points, spin-polarised): 1.9 min on 16 vCPUs (Intel Xeon).", "r²SCAN+U single point with independent-particle optics (30 atoms, 200 k-points, 232 bands, k·p interpolation between the k-points, spin-polarised): 2.7 min on 16 vCPUs (Intel Xeon).", "r²SCAN+U single point with independent-particle optics (30 atoms, 200 k-points, 1 k-point for the optics, 70 empty bands, spin-polarised): 79 s on 16 vCPUs (Intel Xeon).", "Together these used 95 vCPU-minutes."]}}